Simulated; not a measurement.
{"formula": "Yb2Be2NiSi2O10", "space_group": "P2_1/c", "property": "band gap", "method": {"name": "HSE06, without phonons or spin–orbit coupling", "program": "dft", "known_error": "In our tests on 44 magnetic insulators of 3d metals, HSE06 missed the measured gap, mostly an edge of absorption, by 0.7 eV on average, and was usually too wide."}, "notes": ["The least direct gap is taken within one spin.", "HSE06 can hold up moments and open a false gap in a compound that is really a metal, as many with one d electron or a mixed valence are.", "Excitations within a partly filled d shell can absorb light far below this gap.", "Spin–orbit coupling, which is left out, splits a partly filled f shell, and may change this gap markedly.", "Coordinates of k are in the reciprocal axes of the conventional cell.", "The remaining notes are on the crystal's structure and ground state.", "r²SCAN binds trivalent Yb too weakly, by about 0.6 eV for each Yb atom beyond its usual error, and divalent YbCl₂ by 0.4, in our tests against measurement. It also puts Yb's filled 4f levels too high, which narrows the gap of a compound of divalent Yb or closes it.", "r²SCAN+U can choose the wrong magnetic order, or give one to a crystal that really has none."], "caution": "The crystal's structure or ground state is in some doubt; see the notes after the results.", "values": {"band_gap_eV": 3.72, "gap_type": "indirect, but nearly direct", "valence_top_at": "zone-boundary point k = (0.5, 0, 0)", "conduction_bottom_at": "Γ", "least_direct_gap_eV": 3.73, "least_direct_gap_at": "zone-boundary point k = (0.5, 0, 0)", "band_gap_with_spin_orbit_eV": null, "sizes_of_the_largest_moments_within_atomic_spheres_μB": {"Ni": 1.71, "Yb": 0.99}}, "structure": {"cell": {"a": 4.677, "b": 7.387, "c": 9.866, "beta": 89.9}, "sites": [["Yb", "4e", -0.0005, 0.1062, 0.3271], ["Be", "4e", 0.4589, 0.0863, 0.8363], ["Ni", "2a", 0, 0, 0], ["Si", "4e", 0.5159, 0.2185, 0.577], ["O", "4e", 0.2055, 0.5895, 0.669], ["O", "4e", 0.2424, 0.5796, 0.9741], ["O", "4e", 0.3096, 0.2095, 0.9545], ["O", "4e", 0.3016, 0.6096, 0.3616], ["O", "4e", 0.3023, 0.1542, 0.698]], "relaxed_in": "r²SCAN+U (U = 2.4 eV on Ni)", "starting_structure": "a calculated one from the Materials Project"}, "ground_state": {"method": "r²SCAN+U", "program": "dft", "energy_above_hull_meV_per_atom": 0, "band_gap_eV": 0.37, "band_gap_with_spin_orbit_eV": 0.43, "magnetic_order": "ferrimagnetic"}, "notes_on_the_results": {"notes": ["Both edges belong to the spin of the negative moments.", "HSE06 with spin–orbit coupling isn't set up here for magnets. The change that the coupling makes in r²SCAN+U would leave a gap of 3.77 eV, but what it does to this partly filled shell there needn't hold in HSE06.", "The remaining notes are on the crystal's structure and ground state.", "The ground state's band edges weren't searched for again with spin–orbit coupling, so its gap with that may be too wide."]}, "run_times": {"this_property": ["HSE06 single point with band energies (34 atoms, 24 k-points, bands at 5 k-points, spin-polarised): 24 min on 16 vCPUs (AMD EPYC)."]}}